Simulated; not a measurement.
{"formula": "CeSeBr", "space_group": "P2_1/c", "property": "Bader charges", "method": {"name": "r²SCAN+rVV10, with Bader's analysis of the density", "program": "our DFT code", "known_error": "In our tests on over 100 crystals, our DFT code's and VASP's mean charges of an element differed by 0.01 e in the median, and by about 0.3 e at most, in perchlorates, where our DFT code's match a calculation with all the electrons."}, "notes": ["A Bader charge is not an oxidation state: in a salt it's usually smaller, and in an alloy it also counts how the atoms share the space.", "Our own script averages the atoms' charges, and gives any maximum of the density on a bond between two like atoms of a non-metal or metalloid to those atoms.", "The remaining notes are on the crystal's structure and ground state.", "r²SCAN leaves the 4f electron of trivalent Ce at the Fermi level, which can make an insulator a metal. A partly filled 4f shell has several states in r²SCAN, and a calculation can end in one that is up to 0.1 eV per atom above the lowest.", "r²SCAN+rVV10 can choose the wrong magnetic order, or give one to a crystal that really has none."], "caution": "The crystal's structure or ground state is in some doubt; see the notes after the results.", "values": {"mean_charges_e": {"Ce": 1.87, "Se": -1.16, "Br": -0.71}, "mean_basin_volumes_Å3": {"Ce": 21.2, "Se": 35.6, "Br": 37.3}}, "structure": {"cell": {"a": 7.261, "b": 7.183, "c": 7.41, "beta": 102.27}, "sites": [["Ce", "4e", 0.1877, 0.0441, 0.294], ["Se", "4e", 0.0654, 0.7462, 0.514], ["Br", "4e", 0.4482, 0.1912, 0.6457]], "relaxed_in": "r²SCAN+rVV10", "starting_structure": "a calculated one, made by putting other elements into a structure from the Materials Project or the Crystallography Open Database and relaxing it with the learned potential PET-OMat"}, "ground_state": {"method": "r²SCAN+rVV10", "program": "our DFT code", "energy_above_hull_meV_per_atom": 12, "magnetic_order": "ferromagnetic", "kind_of_order_is_decided_in_this_method": false}, "notes_on_the_results": {"notes": ["The remaining notes are on the crystal's structure and ground state.", "The magnetic order is undecided, since the lowest states are too close to rank with confidence.", "Beside the open 4f shell of trivalent Ce, the gap in r²SCAN+rVV10 usually opens at the 4f levels, and one of this size was typically a third of HSE06's in our tests."]}, "run_times": {"this_property": ["Our DFT code, r²SCAN+rVV10 single point with Bader charges (12 atoms, 96 k-points, spin-polarised): 9.3 min on 16 vCPUs (Intel Xeon)."]}}